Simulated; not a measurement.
{"property": "XPS core-level shifts at a defect", "host": "bulk 2H-MoS₂", "formula": "MoS2", "space_group": "P6_3/mmc", "defect": "Se on a site of S next to Se on a site of S", "symbol": "Se_S–Se_S(0)", "charge": 0, "series": ["Core-level shifts of Se in bulk 2H-MoS₂", "Core-level shifts of the host's atoms around a guest on a site of S next to Se on a site of S in bulk 2H-MoS₂"], "method": "Every value is calculated by DFT, and not measured, in the plane-wave PAW program VASP 6.6.1. The cell has 120 sites, on the measured lattice (Physical Review B 65, 0921051, 2002), with one mean-value k-point, a cutoff of 320 eV and the PAW files Mo_sv, S_GW and Se_GW. The start is the lowest state of this charge in an earlier search of many sites, shapes and spins, in r²SCAN and HSE06. Its relaxation is in the meta-GGA r²SCAN, as a closed shell. That state's bonds, charges and core levels are used to choose at most three atoms, within 5.5 Å of the defect. On that structure, r²SCAN, the screened hybrid HSE06 and the GGA PBEsol give each one's binding energy as the difference of two total energies (ΔSCF), without and with a whole core hole. Its electron leaves the cell, the valence electrons relax, and the atoms and the other core electrons are held. The hole has no spin, and there is no spin–orbit coupling. Such an energy holds a constant of the PAW file, so only its shift is given, from a reference in the same supercell. Our own code aligns each cell with the perfect one by its far atoms' core levels, and takes out the potential of a charged defect's images, as Kumagai and Oba's point charges (Phys. Rev. B 89, 195205) in the crystal's calculated static permittivity. Bader charges are from critic2, with the smooth valence density summed in the whole density's basins, so they can differ from all-electron ones. The warm-ups start from neutral atoms' density, which in a charged cell draws a harmless warning from VASP's mixer (BRMIX).", "definitions": "A positive shift is to a higher binding energy. It's that between two peaks of one sample, with one Fermi level, in the limit of few defects. A defect that moves the Fermi level also moves all the peaks together, which isn't counted. A charged defect's own potential is counted, with no screening by free carriers or by a nearby defect of the other sign. The initial-state part is from the Kohn–Sham core level in the ground state, and the screening part is the rest, which is negative where the electrons screen the hole better than at the reference. The final state is the one that an SCF with a closed shell reached, and there are no satellites, widths or intensities. Few atoms lie beside a dilute defect, so a shift doesn't show that its peak could be seen. A small v is a vacancy.", "lab_check": "This method missed its lab check, whose mark was a mean miss of 25%. On 36 shifts of a host's atom with one or two known bonds changed, r²SCAN's mean miss was 0.63 eV, or 56% of the measured shifts' mean size (59% in HSE06 and 52% in PBEsol). Of the 34 that were measured at 0.3 eV or more, it gave 33 the right sign and 1 almost no shift, but it gave the smaller shift of Si–H in silicon the wrong sign. All are lines of O, C, Si, Ge or As, so no metal's line was checked, and none was measured at a lone defect in a bulk crystal. They are of the same bond at a surface, at an interface or in a film, where its strain, screening and charge differ. Our shift was too large in 13 of the 14 where our defect was charged (mostly O–H), and too small in 15 of the 22 where it was neutral. On 6 shifts between two forms of a guest, mostly in heavily doped or implanted samples, r²SCAN's mean miss was 2.55 eV (89%), with every sign right. Most of that miss is from two shifts in SiO₂ between forms of opposite charge, which it made about 2.5 times too large.", "known_error": "In our tests in r²SCAN, a cell about twice as large moved 35 shifts at 16 charged defects by a mean 0.02 eV (1.5% of their mean size) and at most 0.08, and 12 shifts at 6 neutral ones by a mean 0.04 eV (6%) and at most 0.15, at a deep defect in silicon. A cutoff of 600 eV with harder PAW files for the light elements moved 20 shifts by a mean 0.01 eV (0.7%). Like atoms' core levels in the perfect cells differ by up to 0.04 eV, and mostly by under 0.01, so a shift of under 0.1 eV means little. Searching 61 defects again, with three times the random moves, found a lower state at 7 of their 183 stable charges (4%).", "notes": ["In our test on one pair of gas molecules, the frozen core of this PAW file for Mo made the Mo 3d shift 7% larger than all-electron ΔSCF's in PySCF.", "In our tests on a few gas molecules, the frozen core of this PAW file for S made S 2p shifts about 6% larger than all-electron ΔSCF's in PySCF."], "lines": [{"line": "Se 3d", "atom": "Se1", "which": "the defect's own Se", "neighbours_in_r²SCAN": "3 Mo at 2.51 Å and 6 S at 3.19 Å", "Bader_charge_in_r²SCAN_e": -0.42, "against": "the line of Se_S(0) in the same crystal", "shift_eV": {"r²SCAN": -0.02, "HSE06": -0.02, "PBEsol": -0.02}, "agreement_between_methods": "The three methods agree that it's within 0.1 eV of zero. They span 0.00 eV.", "parts_in_r²SCAN_eV": {"initial_state": -0.03, "screening": 0.01}, "alignment_and_images_included_in_r²SCAN_eV": 0.0, "reference_sites_in_r²SCAN": [{"neighbours": "3 Mo at 2.52 Å and 7 S at 3.19 to 3.23 Å", "Bader_charge_e": -0.41}]}, {"line": "Mo 3d", "atom": "Mo4", "which": "the Mo whose bonds the defect changes most, or one of several such, which is on or near a site of its own, 2.5 Å from the nearest part of the defect", "neighbours_in_r²SCAN": "4 S at 2.40 Å and 2 Se at 2.51 Å", "Bader_charge_in_r²SCAN_e": 1.15, "against": "the line of Mo in the perfect crystal", "shift_eV": {"r²SCAN": -0.15, "HSE06": -0.16, "PBEsol": -0.14}, "agreement_between_methods": "The three methods agree on the sign. They span 0.02 eV, or 13% of their mean size.", "parts_in_r²SCAN_eV": {"initial_state": -0.13, "screening": -0.02}, "alignment_and_images_included_in_r²SCAN_eV": 0.01, "reference_sites_in_r²SCAN": [{"neighbours": "6 S at 2.40 Å", "Bader_charge_e": 1.24}]}, {"line": "S 2p", "atom": "S22", "which": "of the S at and around the defect, the one with the largest initial-state shift, which is on or near a site of its own, 5.5 Å from the nearest part of the defect", "neighbours_in_r²SCAN": "3 Mo at 2.40 Å", "Bader_charge_in_r²SCAN_e": -0.62, "against": "the line of S in the perfect crystal", "shift_eV": {"r²SCAN": -0.04, "HSE06": -0.04, "PBEsol": -0.03}, "agreement_between_methods": "The three methods agree that it's within 0.1 eV of zero. They span 0.01 eV.", "parts_in_r²SCAN_eV": {"initial_state": -0.03, "screening": -0.01}, "alignment_and_images_included_in_r²SCAN_eV": 0.01, "reference_sites_in_r²SCAN": [{"neighbours": "3 Mo at 2.40 Å", "Bader_charge_e": -0.62}]}], "structure_in_r²SCAN": {"shape": "One Se lies on a 3-fold site of S, with 3 Mo at 2.51 Å and 6 S at 3.19 Å. One Se lies on a 3-fold site of S, with 3 Mo at 2.51 to 2.52 Å and 6 S at 3.19 Å. Those two atoms are 3.36 Å apart.", "largest_force_eV_per_Å": 0.01, "triplet_above_the_closed_shell_at_this_structure_and_k_point_eV": 1.26, "nearest_and_most_shifted_atoms": {"columns": "atom, x, y and z (Å from the defect's middle), Bader charge (e), and initial-state shift (eV; Mo 3d, S 2p and Se 3d) from its own site in the perfect crystal, or for one of the defect's own atoms from its reference", "rows": ["Se1 0.000 0.000 -1.678 -0.42 -0.03", "Se2 0.000 0.000 1.678 -0.42 -0.03", "Mo3 1.621 0.937 0.000 +1.15 -0.13", "Mo4 -1.621 0.937 0.000 +1.15 -0.13", "Mo5 0.000 -1.873 0.000 +1.15 -0.13", "S6 -3.186 -0.001 -1.556 -0.63 -0.02", "S7 3.186 0.000 -1.556 -0.63 -0.02", "S8 3.186 0.000 1.555 -0.63 -0.02", "S9 -3.186 0.000 1.555 -0.63 -0.02", "S10 1.594 -2.760 -1.556 -0.63 -0.02", "S11 1.594 -2.760 1.555 -0.63 -0.02", "S12 -1.594 -2.761 -1.556 -0.63 -0.02", "S13 -1.594 2.761 -1.555 -0.63 -0.02", "S14 1.593 2.762 -1.555 -0.63 -0.02", "S15 -1.594 -2.761 1.555 -0.63 -0.02", "S16 1.593 2.762 1.555 -0.63 -0.02", "Mo17 -0.001 3.665 0.000 +1.24 -0.04", "Mo18 -4.762 0.916 0.000 +1.24 -0.04", "Mo19 4.762 0.916 0.000 +1.24 -0.04", "Mo20 3.175 3.670 0.000 +1.24 -0.04", "Mo21 -3.175 3.669 0.000 +1.24 -0.04", "S22 4.757 2.748 -1.555 -0.62 -0.03"]}, "references": {"Se_S(0)": "One Se lies on a 3-fold site of S, with 3 Mo at 2.52 Å and 7 S at 3.19 to 3.23 Å."}, "primitive_cell_Å": ["3.1690 0.0000 0.0000", "-1.5845 2.7444 0.0000", "0.0000 0.0000 12.3240"], "supercell_matrix": [[4, 0, 0], [0, -1, -1], [3, 5, 0]], "nearest_image_Å": 12.7}, "run_times": ["r²SCAN relaxation in VASP, with core levels and a triplet's single point, 2 runs (120 atoms): 391 to 671 s each on 16 vCPUs (AMD EPYC).", "r²SCAN relaxation of the perfect cell in VASP, with core levels (120 atoms): 196 s on 16 vCPUs (AMD EPYC).", "r²SCAN single point in VASP, and its Bader charges in critic2, 3 runs (120 atoms): 137 to 260 s each on 16 vCPUs (AMD EPYC, Intel Xeon).", "r²SCAN single points without a core hole and with each, in VASP, from a semilocal warm-up, 4 runs (120 atoms): 333 to 751 s each on 16 vCPUs (AMD EPYC, Intel Xeon).", "HSE06 single point without a core hole, in VASP, from a semilocal warm-up, 3 runs (120 atoms): 1,148 to 1,398 s each on 16 vCPUs (AMD EPYC, Intel Xeon).", "HSE06 single point with a core hole, in VASP, from a semilocal warm-up, 6 runs (120 atoms): 765 to 1,332 s each on 16 vCPUs (AMD EPYC).", "PBEsol single points without a core hole and with each, in VASP, from a semilocal warm-up, 4 runs (120 atoms): 154 to 488 s each on 16 vCPUs (AMD EPYC, Intel Xeon).", "PBEsol single point without a core hole, in VASP, from a semilocal warm-up (120 atoms): 152 s on 16 vCPUs (AMD EPYC)."]}